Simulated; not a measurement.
{"formula": "Na3AuCl6", "space_group": "P2_1/c", "property": "orbital make-up of the electronic states", "method": {"name": "r²SCAN+rVV10, with Löwdin's projections of the states", "program": "our DFT code", "known_error": "In our tests on 61 crystals, our DFT code and VASP agreed within 0.05 eV on a centre and 1 point on a share nine times in ten, but another choice of orbitals often changes a share by 10 to 60% of itself, and typically moves a centre by 0.1 eV, or by 0.3 for an early metal's d and 0.7 for a metal's p."}, "notes": ["Our DFT code projects the states on free atoms' orbitals, made orthogonal by Löwdin's method, and our own script averages over energy, so counts and shares are approximate.", "A shell's centre is the mean energy of the middle 80% of its filled states, over all its element's atoms, and its marks are the means around their 10% and 90% points. Its count includes its share of the bonds, so a formally empty shell has one too.", "Energies are from the valence-band top, and states are counted down to −12 eV, or −17 for Cl 3p. A shell may have gaps between its marks, so its centre is a mean and needn't be a level. Weight in a distant band can pull a mark far out, and the centre too.", "The shares of the highest filled and the lowest empty state are means over any states that are degenerate with them. Those within 0.3 eV can differ, since a flatter band nearby can outweigh that state.", "The rest of the states lies in shells that aren't named, such as most elements' outer s, or in no orbital, as between the atoms. Most metals' empty p shells aren't projected on, so their neighbours' counts and shares take in part of that weight.", "These states are calculated without spin–orbit coupling, which would split Au 5d.", "The remaining notes are on the crystal's structure and ground state.", "In our tests on compounds of Rh, Ir, Pd, Pt or Au with oxygen or a halogen, the gap in r²SCAN+rVV10 was typically 30 to 50% narrower than HSE06's, which may itself be too wide."], "values": {"filled_shells": {"Au 5d": {"electrons_per_atom": 9.0, "centre_eV": -3.72, "lower_mark_eV": -5.6, "upper_mark_eV": -1.1}, "Cl 3p": {"electrons_per_atom": 5.5, "centre_eV": -1.45, "lower_mark_eV": -4.1, "upper_mark_eV": -0.2}}, "shares_within_0.3_eV_of_the_valence_band_top_percent": {"Cl 3p": 95, "Au 5d": 3, "the rest": 1}, "shares_within_0.3_eV_of_the_conduction_band_bottom_percent": {"Cl 3p": 64, "Au 5d": 31, "the rest": 4}, "shares_of_the_highest_filled_state_percent": {"Cl 3p": 96, "Au 5d": 3, "the rest": 1}, "shares_of_the_lowest_empty_state_percent": {"Cl 3p": 64, "Au 5d": 32, "the rest": 4}}, "structure": {"cell": {"a": 4.265, "b": 7.908, "c": 14.461, "beta": 101.63}, "sites": [["Na", "2a", 0, 0, 0], ["Na", "4e", 0.3626, 0.2196, 0.7439], ["Au", "2d", 0.5, 0, 0.5], ["Cl", "4e", 0.0907, 0.5313, 0.6917], ["Cl", "4e", 0.2295, 0.567, 0.1177], ["Cl", "4e", 0.4584, 0.7247, 0.446]], "relaxed_in": "r²SCAN+rVV10", "starting_structure": "a calculated one from the Alexandria database"}, "ground_state": {"method": "r²SCAN+rVV10", "program": "our DFT code", "energy_above_hull_meV_per_atom": 44, "magnetic_order": "none"}, "run_times": {"this_property": ["Our DFT code, r²SCAN+rVV10 single point with density of states (20 atoms, 72 k-points, 364-point k-mesh for the density of states): 50 s on 16 vCPUs (Intel Xeon)."]}}